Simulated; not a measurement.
{"formula": "WO2Cl2", "space_group": "Pmc2_1", "property": "spontaneous polarisation and its reversal", "method": {"name": "r²SCAN+rVV10, by the Berry phase along a path from a relaxed non-polar structure, at 0 K", "program": "The DFT code, with our own scripts for that structure, the path, the branch and the barrier", "known_error": "In our tests on 22 ferroelectric phases, the polarisation at 0 K was typically 28% from the one measured at finite temperature and usually too high, by half or more in all five with barriers under 5 meV per atom. At worst it was 6.6 times the measured one in SrBi₂Ta₂O₉ and 3.5 times in Sn₂P₂S₆, or 1.9 and 2.3 times other published values, which we took up only after seeing those misses. No measurement tests the barrier or the field."}, "notes": ["The polarisation is the change from the reference, a non-polar structure halfway to the reversed crystal, on the one branch that the Berry phase follows over 5 points of a path from there to the crystal, which are interpolated and not relaxed. It is the charge that this route carries, and one that moves other atoms, or turns whole molecules, can give another size or the opposite sign.", "The reference was relaxed with its symmetry held, and is given with its own axes, origin and order of sites.", "The shifts of the crystal's sites run from the reference to the crystal, and are measured from the mean of the O atoms.", "The reference is the top of the path. Another route could be easier.", "The ideal field comes from the path's steepest slope of the energy against the polarisation, with the whole crystal turning over at once. Real crystals switch at far lower fields, by moving the walls between domains, if they don't break down first.", "The values leave out spin–orbit coupling.", "The remaining notes are on the crystal's structure and ground state.", "The gap in r²SCAN+rVV10 is typically 20 to 30% too narrow, by our tests."], "caution": "The crystal's structure or ground state is in some doubt; see the notes after the results.", "structure": {"cell": {"a": 7.978, "b": 3.865, "c": 7.623}, "sites": [["W", "2a", 0, 0.0554, 0], ["O", "2a", 0, 0.0071, 0.2308], ["O", "2a", 0, 0.4925, 0.483], ["Cl", "4c", 0.2838, 0.0165, 0.4664]], "relaxed_in": "r²SCAN+rVV10", "starting_structure": "a calculated one from the Materials Project"}, "values": {"spontaneous_polarisation_μC_per_cm2": 22.8, "switching_barrier_upper_bound_meV_per_atom": 5.0, "polar_well_depth_upper_bound_meV_per_atom": 5.0, "ideal_switching_field_upper_bound_MV_per_cm": 2.3, "its_components_along_the_axes_μC_per_cm2": {"c": 22.8}, "quanta_between_branches_μC_per_cm2": {"c": 52.0}, "shifts_along_the_polarisation_Å": {"W": 0.14, "O1": -0.01, "O2": 0.01, "Cl": -0.12}, "reference_band_gap_eV": 2.1, "reference_energy_above_the_crystal_meV_per_atom": 5.0, "reference_structure": {"space_group": "Pmma", "cell": {"a": 7.441, "b": 8.023, "c": 3.922}, "sites": [["W", "2e", 0.25, 0, 0.0711], ["O", "2a", 0, 0, 0], ["O", "2e", 0.25, 0, 0.5133], ["Cl", "4k", 0.25, 0.2842, 0.9951]]}}, "ground_state": {"method": "r²SCAN+rVV10", "program": "dft", "energy_above_hull_meV_per_atom": 17, "magnetic_order": "none"}, "notes_on_the_results": {"notes": ["The path has a gap at every point that was calculated.", "Another reference, in space group P4/mmm, lies 29.3 meV per atom above the crystal. Its unrelaxed path's barrier is 29.3 meV per atom. It gives the same polarisation.", "The remaining notes are on the crystal's structure and ground state.", "The crystal lies 17 meV per atom above another structure of this formula, one from our own calculations in space group Cc."]}, "run_times": {"this_property": ["r²SCAN+rVV10 relaxation, 2 runs (10 atoms, 40 k-points): 16 s (8 steps) and 16 s (7 steps) on 4 vCPUs (AMD EPYC).", "r²SCAN+rVV10 relaxation, 2 runs (10 atoms, 2 steps): 7 s (168 k-points) and 9 s (200 k-points) on 16 vCPUs (AMD EPYC).", "r²SCAN+rVV10 single point with band energies (10 atoms, 54 k-points, bands at 69 k-points): 6 s on 16 vCPUs (AMD EPYC).", "r²SCAN+rVV10 single point with band energies, 5 runs: from 7 s (5 atoms, 72 k-points, bands at 37 k-points) to 12 s (10 atoms, 54 k-points, bands at 26 k-points) on 4 vCPUs, summing to 43 s.", "r²SCAN+rVV10 single point with Berry-phase polarisation, 5 runs (10 atoms, 225 k-points): 40 to 72 s each on 4 vCPUs, summing to 4.7 min.", "r²SCAN+rVV10 single point with Berry-phase polarisation, 6 runs (10 atoms, 396 k-points): 26 to 31 s each on 16 vCPUs (AMD EPYC), summing to 2.8 min.", "r²SCAN+rVV10 single point (5 atoms, 300 k-points): 7 s on 4 vCPUs (AMD EPYC).", "Together these used 75 vCPU-minutes."]}}